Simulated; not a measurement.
{"formula": "LaCuAgIn", "space_group": "F-43m", "property": "orbital make-up of the electronic states", "method": {"name": "r²SCAN, with Löwdin's projections of the states", "program": "our DFT code", "known_error": "In our tests on 61 crystals, our DFT code and VASP agreed within 0.05 eV on a centre and 1 point on a share nine times in ten, but another choice of orbitals often changes a share by 10 to 60% of itself, and typically moves a centre by 0.1 eV, or by 0.3 for an early metal's d and 0.7 for a metal's p."}, "notes": ["Our DFT code projects the states on free atoms' orbitals, made orthogonal by Löwdin's method, and our own script averages over energy, so counts and shares are approximate.", "A shell's centre is the mean energy of the middle 80% of its filled states, over all its element's atoms, and its marks are the means around their 10% and 90% points. Its count includes its share of the bonds, so a formally empty shell has one too.", "Energies are from the Fermi level, and states are counted down to −12 eV, or −17 for La 5d, In 5s and In 5p. A shell may have gaps between its marks, so its centre is a mean and needn't be a level. Weight in a distant band can pull a mark far out, and the centre too.", "Densities of states are of both spins, and are converged to about 5%, except beside narrow peaks and in dips. Those at the Fermi level are averaged over about 0.1 eV, so beside a steep edge they take in its tail.", "The rest of the states lies in shells that aren't named, such as most elements' outer s, or in no orbital, as between the atoms. Most metals' empty p shells aren't projected on, so their neighbours' counts and shares take in part of that weight.", "The d shell of La is wide enough to take in part of the neighbours' states, so its weight in the filled states and at the Fermi level can be too high.", "The f shell of La is empty in the free atom, so its count is mixed in from other states, and its weight in the filled states and at the Fermi level depends much on the projection.", "These states are calculated without spin–orbit coupling, which would split In 5p."], "structure": {"cell": {"a": 7.042}, "sites": [["La", "4a", 0, 0, 0], ["Cu", "4c", 0.25, 0.25, 0.25], ["Ag", "4d", 0.75, 0.75, 0.75], ["In", "4b", 0.5, 0.5, 0.5]], "relaxed_in": "r²SCAN", "starting_structure": "a calculated one from the Open Quantum Materials Database"}, "values": {"filled_shells": {"La 5d": {"electrons_per_atom": 2.6, "centre_eV": -2.11, "lower_mark_eV": -5.6, "upper_mark_eV": -0.3}, "La 4f": {"electrons_per_atom": 0.1, "centre_eV": -2.03, "lower_mark_eV": -5.2, "upper_mark_eV": -0.2}, "Cu 3d": {"electrons_per_atom": 9.7, "centre_eV": -2.61, "lower_mark_eV": -3.0, "upper_mark_eV": -2.1}, "Ag 4d": {"electrons_per_atom": 9.7, "centre_eV": -5.05, "lower_mark_eV": -5.5, "upper_mark_eV": -4.3}, "In 5s": {"electrons_per_atom": 1.2, "centre_eV": -5.5, "lower_mark_eV": -6.8, "upper_mark_eV": -2.0}, "In 5p": {"electrons_per_atom": 2.4, "centre_eV": -2.0, "lower_mark_eV": -5.0, "upper_mark_eV": -0.3}}, "states_at_the_fermi_level_per_eV_per_atom": 0.35, "mean_states_per_eV_per_atom_in_ranges_from_the_fermi_level": {"−1.5 to 0 eV": 0.54, "−0.3 to 0 eV": 0.5, "0 to 0.3 eV": 0.27, "0 to 1.5 eV": 0.35}, "shares_at_the_fermi_level_percent": {"La 5d": 44, "In 5p": 32, "Cu 3d": 6, "La 4f": 4, "Ag 4d": 3, "In 5s": 1, "the rest": 10}, "states_at_the_fermi_level_per_eV_per_atom_of_its_element": {"La 5d": 0.62, "La 4f": 0.053, "Cu 3d": 0.082, "Ag 4d": 0.043, "In 5s": 0.012, "In 5p": 0.46}}, "ground_state": {"method": "r²SCAN", "program": "our DFT code", "energy_above_hull_meV_per_atom": 85, "magnetic_order": "none"}, "notes_on_the_results": {"notes": ["Within 1.5 eV of the Fermi level the density of states, per eV and atom and averaged over about 0.1 eV, is highest (1.16) at −0.45 eV. It stays above half of that from −0.62 to −0.23 eV. Within 1.5 eV of the Fermi level it is lowest (0.22) at +0.45 eV."]}, "run_times": {"this_property": ["Our DFT code, r²SCAN single point with density of states (4 atoms, 9×9×9 k-mesh, 16×16×16 k-mesh for the density of states): 21 s on 4 vCPUs (AMD EPYC)."]}}